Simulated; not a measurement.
{"material": "Nb₃In on diamond(001)", "family": "contacts to diamond", "design": {"semiconductor": "diamond", "face": "(001)", "contact": "Nb3In", "termination": null}, "name": "Nb₃In on diamond(001)", "semiconductor": "diamond", "semiconductor_face": "(001)", "contact": "Nb3In", "contact_structure": "relaxed from COD 1538629", "contact_space_group": "Pm-3n", "spin": "none, so any magnetic order is left out", "terminating_element": null, "segregated_element": null, "method": "Periodic cells of alternating semiconductor and contact, each with two interfaces and its own orientation of the contact, which takes the strain. The learned potential PET-MAD chose each cell's endings and arrangement. Our DFT code then relaxed all but the semiconductor's middle in r²SCAN (PAW, 480 eV). A barrier joins r²SCAN's Fermi level to the bulk's HSE06 band edges through the electrostatic potential in that middle, with spin–orbit coupling in the valence edge. It and the interface energy are means of the cell's two interfaces. The interface energy is against the bulk semiconductor and the strained contact, whose strain energy is the learned potential's, at the chemical potentials given, which are in the middle of any range that is left free, and against the pure element for any added atoms. That with no reservoir has each cell at the potentials that favour it least, of those that the two crystals allow. A relaxation has settled once its forces are under 0.12 eV/Å and the next step promises under 0.03 eV, or once they are under 0.35 eV/Å and two steps have gained under 0.03 eV.", "check_against_measurements": {"summary": "This method failed its comparison with measurements on such contacts. Against published hole barriers of 38 contacts on bare or terminated diamond, it was 0.62 eV off (root mean square), and 0.31 eV too high on average. The difference between two contacts or terminations was 0.66 eV off, which ties with the 0.67 eV of predicting none. Compounds and interface energies are unchecked. That comparison came before terminated faces were made to keep their order, and a rerun of most of those cases was no better. The calculated gap is 5.30 eV, against a measured 5.47 (as quoted by Baumann and Nemanich, Journal of Applied Physics 83, 2072, 1998). So these values are this method's, and aren't known to be a real contact's.", "properties": {}}, "notes": ["every interface is clean and at 0 K; the search lets the outer 3 to 4 Å of each crystal mix, which for a reactive metal can take up most or all of the contact, as that may be only 11 Å thick", "the search is short and can miss the lowest arrangement, and the barriers have no image lowering or band bending", "the k-mesh is shifted to leave out the zone's centre, so states at a band's very edge aren't sampled; a negative barrier means that the Fermi level lies in the band, and its size is rough", "VASP supplied the band edges' small steps from the k-mesh to the true extrema, and the spin–orbit shift"], "electron_barrier_eV": 3.87, "hole_barrier_eV": 1.43, "hse06_band_gap_eV": 5.3, "interface_energy_J_per_m2": 3.38, "interface_energy_with_no_reservoir_J_per_m2": 3.4, "values_are": "means over the cells", "cells_without_a_result": 0, "barrier_standard_error_eV": 0.2, "barrier_standard_error_is": "from these cells' scatter", "chemical_potentials_against_the_elements_eV": {"C": 0.0, "Nb": -0.03, "In": -0.1}, "cells": [{"contact_face": "(110)", "contact_strains_percent": [0.6, -5.1], "area_angstrom2": 38.0, "formula": "C132In6Nb26", "electron_barrier_eV": 3.81, "hole_barrier_eV": 1.48, "interface_energy_J_per_m2": 3.55, "k_mesh": [6, 4, 1], "largest_force_eV_per_angstrom": 0.347, "relaxation_settled": true, "thickest_mixed_layer_angstrom": 0.0, "contact_atoms": 32, "contact_atoms_over_3.6_angstrom_from_the_semiconductors": 22, "structure_from_the_learned_potential": {"lattice_angstrom": [[5.035, 0.0, 0.0], [0.0, 7.553, 0.0], [1.251, 1.909, 35.19]], "species": ["In", "In", "Nb", "Nb", "Nb", "Nb", "Nb", "Nb", "Nb", "C", "C", "C", "C", "C", "C", "C", "C", "C", "C", "C", "C", "C", "C", "C", "C", "C", "C", "C", "C", "C", "C", "C", "C", "C", "C", "C", "C", "C", "C", "C", "C", "C", "C", "C", "C", "C", "C", "C", "C", "C", "C", "C", "C", "C", "C", "C", "C", "C", "C", "C", "C", "C", "C", "C", "C", "C", "C", "C", "C", "C", "C", "C", "C", "C", "C", "C", "C", "C", "C", "C", "C", "C", "C", "C", "C", "C", "C", "C", "C", "C", "C", "C", "C", "C", "C", "C", "C", "C", "C", "C", "C", "C", "C", "C", "C", "C", "C", "C", "C", "C", "C", "C", "C", "C", "C", "C", "C", "C", "C", "C", "C", "C", "C", "C", "C", "C", "C", "C", "C", "C", "C", "C", "C", "C", "C", "C", "C", "C", "C", "C", "C", "Nb", "Nb", "Nb", "Nb", "Nb", "Nb", "Nb", "In", "In", "Nb", "Nb", "Nb", "Nb", "Nb", "Nb", "In", "In", "Nb", "Nb", "Nb", "Nb", "Nb", "Nb"], "cartesian_positions_angstrom": [[3.773, 5.447, -14.169], [1.256, 1.517, -14.13], [1.254, 4.325, -13.344], [3.775, 2.492, -13.22], [2.527, 7.35, -12.014], [5.022, 7.35, -12.012], [3.774, 4.238, -11.483], [1.258, 2.267, -11.079], [1.258, 5.243, -10.768], [0.017, 3.7, -9.811], [2.495, 3.7, -9.811], [5.03, 0.805, -9.755], [2.519, 0.8, -9.755], [2.524, 6.762, -9.712], [5.026, 6.764, -9.714], [3.774, 3.744, -8.975], [3.773, 1.151, -8.934], [1.257, 3.751, -8.924], [1.258, 1.165, -8.904], [3.777, 6.407, -8.907], [1.256, 6.406, -8.848], [3.778, 5.069, -8.082], [3.778, 2.467, -8.078], [1.26, 2.472, -8.024], [1.256, 5.065, -8.012], [3.775, 0.002, -7.906], [1.259, 0.013, -7.891], [2.526, 2.502, -7.154], [5.029, 2.505, -7.152], [2.525, 5.039, -7.149], [5.025, 5.039, -7.149], [2.519, 0.008, -7.049], [5.032, 0.011, -7.047], [5.029, 3.774, -6.25], [2.521, 3.769, -6.252], [2.523, 6.285, -6.213], [2.518, 1.275, -6.207], [5.027, 6.282, -6.215], [5.029, 1.279, -6.208], [1.26, 3.777, -5.351], [3.772, 3.779, -5.349], [3.776, 6.288, -5.329], [1.254, 1.266, -5.33], [1.256, 6.291, -5.341], [3.776, 1.268, -5.324], [1.261, 5.042, -4.455], [1.26, 2.517, -4.451], [3.775, 5.038, -4.448], [3.777, 2.52, -4.449], [1.256, -0.001, -4.445], [3.78, 7.552, -4.443], [2.518, 0.0, -3.561], [2.518, 2.518, -3.561], [2.518, 5.036, -3.561], [0.0, 0.0, -3.561], [0.0, 2.518, -3.561], [0.0, 5.036, -3.561], [2.518, 1.259, -2.67], [2.518, 3.777, -2.67], [2.518, 6.294, -2.67], [0.0, 1.259, -2.67], [0.0, 3.777, -2.67], [5.036, 6.294, -2.67], [3.777, 6.294, -1.78], [3.777, 1.259, -1.78], [3.777, 3.777, -1.78], [1.259, 6.294, -1.78], [1.259, 1.259, -1.78], [1.259, 3.777, -1.78], [3.777, 7.553, -0.89], [3.777, 2.518, -0.89], [3.777, 5.036, -0.89], [1.259, 7.553, -0.89], [1.259, 2.518, -0.89], [1.259, 5.036, -0.89], [0.0, 5.036, 0.0], [0.0, 0.0, 0.0], [0.0, 2.518, 0.0], [2.518, 5.036, 0.0], [2.518, 0.0, 0.0], [2.518, 2.518, 0.0], [0.0, 6.294, 0.89], [0.0, 1.259, 0.89], [0.0, 3.777, 0.89], [2.518, 6.294, 0.89], [2.518, 1.259, 0.89], [2.518, 3.777, 0.89], [1.259, 3.777, 1.78], [1.259, 6.294, 1.78], [1.259, 1.259, 1.78], [3.777, 3.777, 1.78], [3.777, 6.294, 1.78], [3.777, 1.259, 1.78], [1.259, 5.036, 2.67], [1.259, 7.553, 2.67], [1.259, 2.518, 2.67], [3.777, 5.036, 2.67], [3.777, 7.553, 2.67], [3.777, 2.518, 2.67], [2.518, 2.518, 3.561], [2.518, 5.036, 3.561], [2.518, 0.0, 3.561], [5.036, 2.518, 3.561], [5.036, 5.036, 3.561], [5.036, 0.0, 3.561], [2.513, 3.77, 4.44], [-0.006, 3.768, 4.433], [2.516, 6.302, 4.441], [5.031, 6.305, 4.439], [5.031, 1.255, 4.467], [2.511, 1.259, 4.472], [1.248, 3.77, 5.318], [1.254, 6.304, 5.322], [3.778, 3.766, 5.317], [3.778, 6.304, 5.323], [1.248, 1.26, 5.374], [3.777, 1.264, 5.372], [1.245, 5.031, 6.167], [3.779, 5.028, 6.163], [1.243, 7.541, 6.267], [1.248, 2.539, 6.258], [3.778, 7.542, 6.261], [3.774, 2.542, 6.259], [2.512, 5.023, 7.002], [-0.006, 5.031, 7.029], [2.514, 7.518, 7.126], [2.511, 2.561, 7.136], [-0.006, 2.566, 7.184], [-0.01, 7.524, 7.197], [2.511, 6.179, 7.964], [2.512, 3.868, 8.017], [-0.012, 6.185, 8.018], [2.508, 1.277, 8.039], [-0.009, 3.879, 8.05], [-0.01, 1.294, 8.089], [3.779, 5.825, 8.826], [1.24, 5.827, 8.821], [1.25, 4.235, 8.865], [3.772, 4.236, 8.87], [1.267, 1.333, 8.928], [3.747, 1.332, 8.926], [2.51, 7.346, 9.886], [2.512, 2.77, 10.194], [-0.006, 0.812, 10.606], [1.236, 5.237, 11.125], [3.774, 5.241, 11.129], [-0.012, 2.548, 12.34], [2.509, 0.711, 12.462], [2.505, 3.518, 13.248], [-0.01, 7.138, 13.284], [2.506, 6.245, 14.33], [-0.013, 4.372, 14.32], [1.248, 1.569, 15.207], [3.765, 1.572, 15.206], [2.508, 4.448, 16.122], [-0.011, 6.282, 16.164], [-0.011, 3.469, 17.154], [2.507, 7.244, 17.156], [2.507, 2.489, 18.19], [-0.01, 0.659, 18.145], [1.25, 5.362, 19.106], [3.767, 5.365, 19.105], [2.507, 0.699, 19.981], [-0.011, 2.573, 19.994]]}, "structure_relaxed_in_r2scan": {"lattice_angstrom": [[5.035, 0.0, 0.0], [0.0, 7.553, 0.0], [1.259, 1.984, 35.27]], "species": ["In", "In", "Nb", "Nb", "Nb", "Nb", "Nb", "Nb", "Nb", "C", "C", "C", "C", "C", "C", "C", "C", "C", "C", "C", "C", "C", "C", "C", "C", "C", "C", "C", "C", "C", "C", "C", "C", "C", "C", "C", "C", "C", "C", "C", "C", "C", "C", "C", "C", "C", "C", "C", "C", "C", "C", "C", "C", "C", "C", "C", "C", "C", "C", "C", "C", "C", "C", "C", "C", "C", "C", "C", "C", "C", "C", "C", "C", "C", "C", "C", "C", "C", "C", "C", "C", "C", "C", "C", "C", "C", "C", "C", "C", "C", "C", "C", "C", "C", "C", "C", "C", "C", "C", "C", "C", "C", "C", "C", "C", "C", "C", "C", "C", "C", "C", "C", "C", "C", "C", "C", "C", "C", "C", "C", "C", "C", "C", "C", "C", "C", "C", "C", "C", "C", "C", "C", "C", "C", "C", "C", "C", "C", "C", "C", "C", "Nb", "Nb", "Nb", "Nb", "Nb", "Nb", "Nb", "In", "In", "Nb", "Nb", "Nb", "Nb", "Nb", "Nb", "In", "In", "Nb", "Nb", "Nb", "Nb", "Nb", "Nb"], "cartesian_positions_angstrom": [[3.777, 5.461, -14.164], [1.259, 1.496, -14.155], [1.259, 4.328, -13.383], [3.777, 2.519, -13.3], [2.509, 7.34, -12.025], [5.042, 7.34, -12.024], [3.776, 4.203, -11.536], [1.258, 2.335, -11.189], [1.258, 5.222, -10.8], [0.016, 3.729, -9.827], [2.501, 3.729, -9.827], [5.042, 0.812, -9.765], [2.508, 0.812, -9.765], [2.524, 6.767, -9.727], [5.028, 6.767, -9.726], [3.776, 3.749, -8.988], [3.775, 1.168, -8.953], [1.258, 3.75, -8.923], [1.258, 1.159, -8.898], [3.775, 6.405, -8.918], [1.259, 6.417, -8.858], [3.776, 5.062, -8.097], [3.775, 2.477, -8.089], [1.258, 2.472, -8.046], [1.258, 5.063, -8.034], [3.775, 0.015, -7.929], [1.258, 0.018, -7.897], [2.522, 2.507, -7.162], [5.03, 2.506, -7.163], [2.528, 5.047, -7.164], [5.024, 5.048, -7.164], [2.522, 0.004, -7.06], [5.029, 0.005, -7.061], [5.029, 3.78, -6.27], [2.525, 3.779, -6.267], [2.522, 6.283, -6.219], [2.521, 1.273, -6.223], [5.03, 6.284, -6.22], [5.031, 1.273, -6.224], [1.258, 3.773, -5.369], [3.778, 3.774, -5.359], [3.777, 6.284, -5.331], [1.258, 1.273, -5.339], [1.258, 6.289, -5.335], [3.777, 1.27, -5.337], [1.259, 5.032, -4.46], [1.259, 2.521, -4.454], [3.776, 5.031, -4.452], [3.776, 2.518, -4.452], [1.259, 0.007, -4.448], [3.777, 7.556, -4.448], [2.518, 0.0, -3.561], [2.518, 2.518, -3.561], [2.518, 5.036, -3.561], [0.0, 0.0, -3.561], [0.0, 2.518, -3.561], [0.0, 5.036, -3.561], [2.518, 1.259, -2.67], [2.518, 3.777, -2.67], [2.518, 6.294, -2.67], [0.0, 1.259, -2.67], [0.0, 3.777, -2.67], [5.036, 6.294, -2.67], [3.777, 6.294, -1.78], [3.777, 1.259, -1.78], [3.777, 3.777, -1.78], [1.259, 6.294, -1.78], [1.259, 1.259, -1.78], [1.259, 3.777, -1.78], [3.777, 7.553, -0.89], [3.777, 2.518, -0.89], [3.777, 5.036, -0.89], [1.259, 7.553, -0.89], [1.259, 2.518, -0.89], [1.259, 5.036, -0.89], [0.0, 5.036, 0.0], [0.0, 0.0, 0.0], [0.0, 2.518, 0.0], [2.518, 5.036, 0.0], [2.518, 0.0, 0.0], [2.518, 2.518, 0.0], [0.0, 6.294, 0.89], [0.0, 1.259, 0.89], [0.0, 3.777, 0.89], [2.518, 6.294, 0.89], [2.518, 1.259, 0.89], [2.518, 3.777, 0.89], [1.259, 3.777, 1.78], [1.259, 6.294, 1.78], [1.259, 1.259, 1.78], [3.777, 3.777, 1.78], [3.777, 6.294, 1.78], [3.777, 1.259, 1.78], [1.259, 5.036, 2.67], [1.259, 7.553, 2.67], [1.259, 2.518, 2.67], [3.777, 5.036, 2.67], [3.777, 7.553, 2.67], [3.777, 2.518, 2.67], [2.518, 2.518, 3.561], [2.518, 5.036, 3.561], [2.518, 0.0, 3.561], [5.036, 2.518, 3.561], [5.036, 5.036, 3.561], [5.036, 0.0, 3.561], [2.517, 3.767, 4.443], [-0.002, 3.766, 4.439], [2.516, 6.304, 4.446], [5.034, 6.305, 4.442], [5.036, 1.26, 4.471], [2.518, 1.26, 4.474], [1.252, 3.766, 5.323], [1.252, 6.302, 5.329], [3.78, 3.767, 5.324], [3.78, 6.303, 5.329], [1.255, 1.264, 5.379], [3.782, 1.261, 5.38], [1.252, 5.028, 6.17], [3.78, 5.029, 6.171], [1.249, 7.543, 6.266], [1.251, 2.54, 6.27], [3.784, 7.541, 6.269], [3.783, 2.538, 6.27], [2.515, 5.022, 7.006], [-0.001, 5.025, 7.037], [2.515, 7.527, 7.142], [2.517, 2.563, 7.154], [-0.001, 2.558, 7.201], [0.0, 7.529, 7.199], [2.515, 6.175, 7.967], [2.516, 3.879, 8.006], [-0.003, 6.187, 8.026], [2.516, 1.286, 8.031], [-0.001, 3.871, 8.06], [-0.002, 1.285, 8.098], [3.78, 5.82, 8.834], [1.249, 5.821, 8.834], [1.265, 4.222, 8.874], [3.767, 4.221, 8.874], [1.273, 1.306, 8.935], [3.758, 1.306, 8.936], [2.516, 7.366, 9.909], [2.516, 2.699, 10.296], [-0.002, 0.834, 10.644], [1.266, 5.247, 11.133], [3.765, 5.247, 11.133], [-0.003, 2.512, 12.409], [2.514, 0.704, 12.491], [2.515, 3.535, 13.262], [-0.003, 7.124, 13.27], [2.515, 6.282, 14.418], [-0.001, 4.34, 14.368], [1.25, 1.587, 15.238], [3.782, 1.598, 15.241], [2.515, 4.465, 16.121], [-0.003, 6.329, 16.14], [-0.002, 3.506, 17.188], [2.516, 7.282, 17.188], [2.516, 2.546, 18.256], [-0.001, 0.682, 18.236], [1.249, 5.414, 19.138], [3.784, 5.426, 19.14], [2.517, 0.73, 19.959], [-0.001, 2.676, 20.009]]}}, {"contact_face": "(100)", "contact_strains_percent": [-5.1, -5.1], "area_angstrom2": 25.4, "formula": "C88In5Nb16", "electron_barrier_eV": 3.56, "hole_barrier_eV": 1.74, "interface_energy_J_per_m2": 2.84, "k_mesh": [6, 6, 1], "largest_force_eV_per_angstrom": 0.333, "relaxation_settled": true, "thickest_mixed_layer_angstrom": 0.0, "contact_atoms": 21, "contact_atoms_over_3.6_angstrom_from_the_semiconductors": 13, "structure_from_the_learned_potential": {"lattice_angstrom": [[5.035, 0.0, 0.0], [0.0, 5.035, 0.0], [1.252, -0.002, 34.632]], "species": ["Nb", "In", "Nb", "Nb", "Nb", "C", "C", "C", "C", "C", "C", "C", "C", "C", "C", "C", "C", "C", "C", "C", "C", "C", "C", "C", "C", "C", "C", "C", "C", "C", "C", "C", "C", "C", "C", "C", "C", "C", "C", "C", "C", "C", "C", "C", "C", "C", "C", "C", "C", "C", "C", "C", "C", "C", "C", "C", "C", "C", "C", "C", "C", "C", "C", "C", "C", "C", "C", "C", "C", "C", "C", "C", "C", "C", "C", "C", "C", "C", "C", "C", "C", "C", "C", "C", "C", "C", "C", "C", "C", "C", "C", "C", "C", "Nb", "Nb", "Nb", "In", "Nb", "In", "Nb", "Nb", "Nb", "Nb", "In", "Nb", "Nb", "In", "Nb", "Nb"], "cartesian_positions_angstrom": [[1.266, 5.036, -13.578], [3.784, 5.033, -12.363], [2.482, 2.515, -11.947], [0.051, 2.515, -11.945], [1.27, -0.0, -10.832], [2.524, 1.681, -9.744], [0.01, 3.349, -9.749], [0.01, 1.681, -9.747], [2.522, 3.345, -9.746], [3.785, 1.348, -8.938], [3.783, 3.677, -8.942], [1.265, 1.35, -8.891], [1.264, 3.676, -8.892], [3.775, -0.008, -8.115], [1.264, 5.03, -8.051], [3.777, 2.514, -7.929], [1.263, 2.513, -7.902], [5.03, 5.04, -7.168], [2.526, 5.04, -7.161], [5.032, 2.511, -7.067], [2.526, 2.511, -7.062], [5.035, 1.244, -6.218], [5.032, 3.789, -6.235], [2.52, 3.788, -6.228], [2.521, 1.243, -6.213], [1.259, 1.246, -5.326], [1.256, 3.791, -5.345], [3.78, 1.245, -5.33], [3.78, 3.792, -5.342], [1.259, 2.526, -4.453], [3.776, 2.522, -4.453], [1.259, -0.006, -4.443], [3.776, -0.002, -4.442], [2.518, 2.518, -3.561], [2.518, 0.0, -3.561], [0.0, 2.518, -3.561], [0.0, 0.0, -3.561], [2.518, 3.777, -2.67], [2.518, 1.259, -2.67], [0.0, 3.777, -2.67], [0.0, 1.259, -2.67], [3.777, 1.259, -1.78], [3.777, 3.777, -1.78], [1.259, 1.259, -1.78], [1.259, 3.777, -1.78], [3.777, 2.518, -0.89], [3.777, 5.036, -0.89], [1.259, 2.518, -0.89], [1.259, 5.036, -0.89], [0.0, 0.0, 0.0], [0.0, 2.518, 0.0], [2.518, 0.0, 0.0], [2.518, 2.518, 0.0], [0.0, 1.259, 0.89], [0.0, 3.777, 0.89], [2.518, 1.259, 0.89], [2.518, 3.777, 0.89], [1.259, 3.777, 1.78], [1.259, 1.259, 1.78], [3.777, 3.777, 1.78], [3.777, 1.259, 1.78], [1.259, 0.0, 2.67], [1.259, 2.518, 2.67], [3.777, 0.0, 2.67], [3.777, 2.518, 2.67], [2.518, 2.518, 3.561], [2.518, 0.0, 3.561], [5.036, 2.518, 3.561], [5.036, 0.0, 3.561], [0.008, 3.788, 4.45], [0.003, 1.248, 4.451], [2.514, 1.244, 4.447], [2.516, 3.793, 4.449], [1.258, 1.25, 5.341], [3.777, 1.251, 5.33], [3.782, 3.79, 5.332], [1.26, 3.791, 5.34], [3.784, 2.518, 6.178], [1.249, 2.522, 6.186], [1.254, 0.001, 6.281], [3.79, 0.004, 6.269], [2.52, 2.518, 7.015], [-0.004, 2.515, 7.046], [2.527, 0.002, 7.163], [-0.001, -0.002, 7.227], [2.521, 1.357, 8.005], [2.526, 3.681, 8.001], [0.007, 3.682, 8.054], [0.006, 1.351, 8.056], [1.271, 3.348, 8.857], [3.78, 3.347, 8.857], [3.778, 1.686, 8.855], [1.266, 1.686, 8.858], [2.525, 0.002, 9.946], [1.304, 2.515, 11.063], [3.736, 2.516, 11.063], [0.003, -0.003, 11.481], [2.519, -0.005, 12.692], [2.517, 2.512, 13.992], [5.033, 1.205, 14.143], [5.036, 3.82, 14.142], [2.519, -0.005, 15.429], [3.721, 2.513, 16.872], [5.036, -0.006, 16.873], [1.316, 2.512, 16.876], [2.518, -0.003, 18.321], [2.517, 2.515, 19.754], [5.033, 1.208, 19.605], [5.036, 3.822, 19.604]]}, "structure_relaxed_in_r2scan": {"lattice_angstrom": [[5.035, 0.0, 0.0], [0.0, 5.035, 0.0], [1.261, -0.004, 34.584]], "species": ["Nb", "In", "Nb", "Nb", "Nb", "C", "C", "C", "C", "C", "C", "C", "C", "C", "C", "C", "C", "C", "C", "C", "C", "C", "C", "C", "C", "C", "C", "C", "C", "C", "C", "C", "C", "C", "C", "C", "C", "C", "C", "C", "C", "C", "C", "C", "C", "C", "C", "C", "C", "C", "C", "C", "C", "C", "C", "C", "C", "C", "C", "C", "C", "C", "C", "C", "C", "C", "C", "C", "C", "C", "C", "C", "C", "C", "C", "C", "C", "C", "C", "C", "C", "C", "C", "C", "C", "C", "C", "C", "C", "C", "C", "C", "C", "Nb", "Nb", "Nb", "In", "Nb", "In", "Nb", "Nb", "Nb", "Nb", "In", "Nb", "Nb", "In", "Nb", "Nb"], "cartesian_positions_angstrom": [[1.258, 5.033, -13.507], [3.776, 5.032, -12.293], [2.441, 2.515, -11.985], [0.076, 2.515, -11.984], [1.259, -0.003, -10.856], [2.515, 1.704, -9.747], [0.001, 3.328, -9.751], [0.0, 1.702, -9.747], [2.518, 3.329, -9.752], [3.775, 1.348, -8.938], [3.777, 3.689, -8.947], [1.258, 1.354, -8.891], [1.26, 3.667, -8.896], [3.783, -0.004, -8.118], [1.262, 5.027, -8.065], [3.776, 2.524, -7.932], [1.258, 2.512, -7.9], [5.033, 5.033, -7.168], [2.529, 5.031, -7.173], [5.031, 2.516, -7.065], [2.521, 2.514, -7.064], [5.033, 1.243, -6.229], [5.031, 3.788, -6.227], [2.524, 3.788, -6.225], [2.526, 1.239, -6.229], [1.262, 1.246, -5.343], [1.259, 3.79, -5.335], [3.78, 1.244, -5.337], [3.778, 3.791, -5.33], [1.259, 2.515, -4.453], [3.776, 2.514, -4.451], [1.259, 0.004, -4.446], [3.776, 0.003, -4.441], [2.518, 2.518, -3.561], [2.518, 0.0, -3.561], [0.0, 2.518, -3.561], [0.0, 0.0, -3.561], [2.518, 3.777, -2.67], [2.518, 1.259, -2.67], [0.0, 3.777, -2.67], [0.0, 1.259, -2.67], [3.777, 1.259, -1.78], [3.777, 3.777, -1.78], [1.259, 1.259, -1.78], [1.259, 3.777, -1.78], [3.777, 2.518, -0.89], [3.777, 5.036, -0.89], [1.259, 2.518, -0.89], [1.259, 5.036, -0.89], [0.0, 0.0, 0.0], [0.0, 2.518, 0.0], [2.518, 0.0, 0.0], [2.518, 2.518, 0.0], [0.0, 1.259, 0.89], [0.0, 3.777, 0.89], [2.518, 1.259, 0.89], [2.518, 3.777, 0.89], [1.259, 3.777, 1.78], [1.259, 1.259, 1.78], [3.777, 3.777, 1.78], [3.777, 1.259, 1.78], [1.259, 0.0, 2.67], [1.259, 2.518, 2.67], [3.777, 0.0, 2.67], [3.777, 2.518, 2.67], [2.518, 2.518, 3.561], [2.518, 0.0, 3.561], [5.036, 2.518, 3.561], [5.036, 0.0, 3.561], [0.002, 3.789, 4.454], [0.002, 1.247, 4.452], [2.516, 1.243, 4.449], [2.519, 3.792, 4.447], [1.257, 1.248, 5.342], [3.777, 1.248, 5.337], [3.776, 3.791, 5.339], [1.261, 3.789, 5.34], [3.782, 2.518, 6.179], [1.248, 2.518, 6.188], [1.26, -0.0, 6.287], [3.78, 0.002, 6.282], [2.519, 2.516, 7.019], [-0.007, 2.515, 7.051], [2.522, -0.003, 7.188], [-0.001, 0.003, 7.231], [2.521, 1.358, 8.011], [2.521, 3.672, 8.013], [0.001, 3.685, 8.059], [0.0, 1.351, 8.064], [1.261, 3.332, 8.869], [3.777, 3.331, 8.871], [3.774, 1.704, 8.87], [1.264, 1.705, 8.867], [2.519, -0.002, 9.975], [1.335, 2.515, 11.104], [3.7, 2.515, 11.108], [0.0, -0.003, 11.412], [2.518, -0.004, 12.629], [2.516, 2.513, 13.992], [5.034, 1.198, 14.118], [5.034, 3.828, 14.116], [2.518, -0.005, 15.401], [3.697, 2.512, 16.846], [5.037, -0.006, 16.853], [1.34, 2.512, 16.86], [2.52, -0.007, 18.306], [2.521, 2.511, 19.713], [5.038, 1.196, 19.589], [5.039, 3.826, 19.588]]}}, {"contact_face": "(100)", "contact_strains_percent": [0.6, 0.6], "area_angstrom2": 57.1, "formula": "C188In10Nb32", "electron_barrier_eV": 4.24, "hole_barrier_eV": 1.06, "interface_energy_J_per_m2": 3.75, "k_mesh": [4, 4, 1], "largest_force_eV_per_angstrom": 0.269, "relaxation_settled": true, "thickest_mixed_layer_angstrom": 0.0, "contact_atoms": 42, "contact_atoms_over_3.6_angstrom_from_the_semiconductors": 26, "structure_from_the_learned_potential": {"lattice_angstrom": [[7.553, 0.0, 0.0], [0.0, 7.553, 0.0], [1.289, -1.432, 32.798]], "species": ["Nb", "Nb", "In", "In", "Nb", "Nb", "Nb", "Nb", "Nb", "Nb", "C", "C", "C", "C", "C", "C", "C", "C", "C", "C", "C", "C", "C", "C", "C", "C", "C", "C", "C", "C", "C", "C", "C", "C", "C", "C", "C", "C", "C", "C", "C", "C", "C", "C", "C", "C", "C", "C", "C", "C", "C", "C", "C", "C", "C", "C", "C", "C", "C", "C", "C", "C", "C", "C", "C", "C", "C", "C", "C", "C", "C", "C", "C", "C", "C", "C", "C", "C", "C", "C", "C", "C", "C", "C", "C", "C", "C", "C", "C", "C", "C", "C", "C", "C", "C", "C", "C", "C", "C", "C", "C", "C", "C", "C", "C", "C", "C", "C", "C", "C", "C", "C", "C", "C", "C", "C", "C", "C", "C", "C", "C", "C", "C", "C", "C", "C", "C", "C", "C", "C", "C", "C", "C", "C", "C", "C", "C", "C", "C", "C", "C", "C", "C", "C", "C", "C", "C", "C", "C", "C", "C", "C", "C", "C", "C", "C", "C", "C", "C", "C", "C", "C", "C", "C", "C", "C", "C", "C", "C", "C", "C", "C", "C", "C", "C", "C", "C", "C", "C", "C", "C", "C", "C", "C", "C", "C", "C", "C", "C", "C", "C", "C", "C", "C", "C", "C", "C", "C", "Nb", "Nb", "Nb", "Nb", "Nb", "In", "Nb", "In", "Nb", "Nb", "In", "In", "Nb", "Nb", "Nb", "Nb", "Nb", "Nb", "In", "In", "Nb", "Nb", "Nb", "Nb", "Nb", "Nb", "In", "In", "Nb", "Nb", "Nb", "Nb"], "cartesian_positions_angstrom": [[3.701, 4.996, -13.415], [7.511, 1.255, -13.259], [5.619, 3.138, -12.118], [1.877, 6.912, -12.019], [2.658, 2.215, -11.916], [0.835, 4.026, -11.715], [6.56, 6.065, -11.686], [4.694, 0.331, -11.648], [3.755, 4.877, -10.83], [7.488, 1.27, -10.542], [5.05, 6.365, -9.884], [0.008, 6.469, -9.837], [2.515, 6.249, -9.813], [7.543, 3.524, -9.799], [2.487, 3.316, -9.739], [5.098, 1.673, -9.724], [2.487, 1.693, -9.719], [5.049, 3.328, -9.693], [1.264, 6.326, -9.008], [6.289, 6.327, -8.99], [3.788, 6.325, -8.978], [6.31, 3.703, -8.933], [1.231, 3.696, -8.922], [3.78, 1.326, -8.918], [3.782, 3.671, -8.874], [1.308, 1.325, -8.841], [6.235, 1.336, -8.799], [6.289, 5.027, -8.087], [1.253, 5.02, -8.075], [3.78, 0.028, -8.062], [6.277, 0.031, -8.03], [3.787, 5.014, -8.036], [1.281, 0.029, -8.044], [1.23, 2.511, -7.93], [6.324, 2.525, -7.919], [3.778, 2.499, -7.918], [-0.009, 5.036, -7.165], [5.043, 5.034, -7.15], [2.515, 5.031, -7.169], [5.028, 7.559, -7.132], [0.003, 0.01, -7.144], [2.524, 0.003, -7.143], [5.044, 2.522, -7.057], [2.514, 2.516, -7.066], [7.555, 2.52, -7.054], [7.561, 6.3, -6.26], [2.524, 6.292, -6.262], [5.027, 6.298, -6.25], [2.516, 1.246, -6.214], [0.002, 3.791, -6.219], [5.035, 1.253, -6.203], [5.035, 3.786, -6.216], [7.558, 1.249, -6.21], [2.522, 3.789, -6.228], [1.266, 6.291, -5.358], [6.295, 6.293, -5.361], [3.773, 6.285, -5.35], [6.296, 3.789, -5.336], [1.265, 3.791, -5.34], [3.774, 1.255, -5.327], [1.26, 1.249, -5.329], [3.775, 3.795, -5.333], [6.299, 1.251, -5.325], [6.293, 2.525, -4.446], [6.295, 5.038, -4.454], [1.261, 5.038, -4.453], [6.296, 7.548, -4.449], [3.781, 2.524, -4.449], [3.774, 7.549, -4.452], [1.26, 7.549, -4.452], [1.256, 2.521, -4.45], [3.774, 5.038, -4.443], [0.0, 0.0, -3.561], [0.0, 2.518, -3.561], [0.0, 5.036, -3.561], [2.518, 0.0, -3.561], [2.518, 2.518, -3.561], [2.518, 5.036, -3.561], [5.036, 0.0, -3.561], [5.036, 2.518, -3.561], [5.036, 5.036, -3.561], [0.0, 1.259, -2.67], [0.0, 3.777, -2.67], [0.0, 6.294, -2.67], [2.518, 1.259, -2.67], [2.518, 3.777, -2.67], [2.518, 6.294, -2.67], [5.036, 1.259, -2.67], [5.036, 3.777, -2.67], [5.036, 6.294, -2.67], [1.259, 6.294, -1.78], [1.259, 1.259, -1.78], [1.259, 3.777, -1.78], [3.777, 6.294, -1.78], [3.777, 1.259, -1.78], [3.777, 3.777, -1.78], [6.294, 6.294, -1.78], [6.294, 1.259, -1.78], [6.294, 3.777, -1.78], [1.259, 7.553, -0.89], [1.259, 2.518, -0.89], [1.259, 5.036, -0.89], [3.777, 7.553, -0.89], [3.777, 2.518, -0.89], [3.777, 5.036, -0.89], [6.294, 7.553, -0.89], [6.294, 2.518, -0.89], [6.294, 5.036, -0.89], [2.518, 5.036, 0.0], [2.518, 0.0, 0.0], [2.518, 2.518, 0.0], [5.036, 5.036, 0.0], [5.036, 0.0, 0.0], [5.036, 2.518, 0.0], [7.553, 5.036, 0.0], [7.553, 0.0, 0.0], [7.553, 2.518, 0.0], [2.518, 6.294, 0.89], [2.518, 1.259, 0.89], [2.518, 3.777, 0.89], [5.036, 6.294, 0.89], [5.036, 1.259, 0.89], [5.036, 3.777, 0.89], [7.553, 6.294, 0.89], [7.553, 1.259, 0.89], [7.553, 3.777, 0.89], [3.777, 3.777, 1.78], [3.777, 6.294, 1.78], [3.777, 1.259, 1.78], [6.294, 3.777, 1.78], [6.294, 6.294, 1.78], [6.294, 1.259, 1.78], [1.259, 3.777, 1.78], [1.259, 6.294, 1.78], [1.259, 1.259, 1.78], [3.777, 5.036, 2.67], [3.777, 7.553, 2.67], [3.777, 2.518, 2.67], [6.294, 5.036, 2.67], [6.294, 7.553, 2.67], [6.294, 2.518, 2.67], [1.259, 5.036, 2.67], [1.259, 7.553, 2.67], [1.259, 2.518, 2.67], [5.036, 2.518, 3.561], [5.036, 5.036, 3.561], [5.036, 0.0, 3.561], [7.553, 2.518, 3.561], [7.553, 5.036, 3.561], [7.553, 0.0, 3.561], [2.518, 2.518, 3.561], [2.518, 5.036, 3.561], [2.518, 0.0, 3.561], [5.04, 1.26, 4.438], [5.026, 6.293, 4.443], [7.569, 1.257, 4.437], [5.026, 3.776, 4.437], [0.007, 3.778, 4.442], [7.56, 6.295, 4.444], [2.52, 1.252, 4.461], [2.515, 6.3, 4.467], [2.52, 3.778, 4.47], [6.308, 1.266, 5.285], [6.291, 6.291, 5.291], [6.292, 3.782, 5.284], [1.258, 1.265, 5.36], [3.786, 1.244, 5.351], [1.254, 6.308, 5.369], [3.776, 6.303, 5.364], [3.785, 3.777, 5.363], [1.257, 3.775, 5.374], [6.298, 2.554, 6.151], [6.277, 0.003, 6.143], [6.283, 5.008, 6.162], [1.247, 0.018, 6.253], [3.803, 2.496, 6.244], [1.252, 2.498, 6.275], [1.229, 5.058, 6.269], [3.802, 5.05, 6.27], [3.813, 7.555, 6.293], [5.108, 2.457, 7.035], [5.094, 5.077, 7.087], [7.454, 0.018, 7.09], [7.462, 5.042, 7.12], [7.488, 2.52, 7.127], [5.111, 0.014, 7.148], [2.547, 2.499, 7.168], [2.554, 0.01, 7.207], [2.542, 5.048, 7.199], [7.117, 1.28, 7.924], [5.473, 6.27, 7.948], [7.082, 6.282, 7.952], [5.465, 1.328, 7.96], [7.466, 3.804, 8.017], [2.5, 3.748, 8.034], [2.466, 6.289, 8.03], [2.566, 1.288, 8.102], [1.207, 3.786, 8.758], [5.062, 3.684, 8.802], [1.094, 7.49, 9.059], [4.138, 0.779, 9.818], [2.345, 2.66, 10.121], [5.969, 6.408, 10.178], [3.091, 5.58, 10.347], [0.13, 4.507, 10.35], [6.868, 1.729, 10.459], [4.957, 3.639, 11.582], [1.158, 7.358, 11.705], [6.83, 5.49, 12.96], [3.103, 1.703, 12.812], [4.027, 6.434, 12.947], [0.286, 2.674, 12.98], [2.139, 4.537, 12.893], [5.895, 0.76, 12.971], [1.198, 7.389, 14.226], [4.948, 3.586, 14.189], [3.067, 5.481, 15.569], [6.852, 1.709, 15.571], [0.252, 4.533, 15.615], [4.022, 0.757, 15.537], [2.126, 2.66, 15.55], [5.898, 6.439, 15.61], [1.188, 7.373, 16.951], [4.976, 3.612, 16.905], [6.874, 5.516, 18.339], [3.056, 1.718, 18.232], [4.036, 6.448, 18.187], [0.264, 2.695, 18.159], [2.134, 4.561, 18.246], [5.892, 0.756, 18.174]]}, "structure_relaxed_in_r2scan": {"lattice_angstrom": [[7.553, 0.0, 0.0], [0.0, 7.553, 0.0], [1.284, -1.529, 32.687]], "species": ["Nb", "Nb", "In", "In", "Nb", "Nb", "Nb", "Nb", "Nb", "Nb", "C", "C", "C", "C", "C", "C", "C", "C", "C", "C", "C", "C", "C", "C", "C", "C", "C", "C", "C", "C", "C", "C", "C", "C", "C", "C", "C", "C", "C", "C", "C", "C", "C", "C", "C", "C", "C", "C", "C", "C", "C", "C", "C", "C", "C", "C", "C", "C", "C", "C", "C", "C", "C", "C", "C", "C", "C", "C", "C", "C", "C", "C", "C", "C", "C", "C", "C", "C", "C", "C", "C", "C", "C", "C", "C", "C", "C", "C", "C", "C", "C", "C", "C", "C", "C", "C", "C", "C", "C", "C", "C", "C", "C", "C", "C", "C", "C", "C", "C", "C", "C", "C", "C", "C", "C", "C", "C", "C", "C", "C", "C", "C", "C", "C", "C", "C", "C", "C", "C", "C", "C", "C", "C", "C", "C", "C", "C", "C", "C", "C", "C", "C", "C", "C", "C", "C", "C", "C", "C", "C", "C", "C", "C", "C", "C", "C", "C", "C", "C", "C", "C", "C", "C", "C", "C", "C", "C", "C", "C", "C", "C", "C", "C", "C", "C", "C", "C", "C", "C", "C", "C", "C", "C", "C", "C", "C", "C", "C", "C", "C", "C", "C", "C", "C", "C", "C", "C", "C", "Nb", "Nb", "Nb", "Nb", "Nb", "In", "Nb", "In", "Nb", "Nb", "In", "In", "Nb", "Nb", "Nb", "Nb", "Nb", "Nb", "In", "In", "Nb", "Nb", "Nb", "Nb", "Nb", "Nb", "In", "In", "Nb", "Nb", "Nb", "Nb"], "cartesian_positions_angstrom": [[3.678, 5.084, -13.415], [7.519, 1.333, -13.272], [5.612, 3.192, -12.046], [1.902, 6.986, -11.974], [2.63, 2.299, -11.944], [0.793, 4.164, -11.691], [6.551, 6.151, -11.752], [4.681, 0.423, -11.638], [3.732, 4.966, -10.837], [7.549, 1.305, -10.552], [5.063, 6.363, -9.878], [-0.005, 6.409, -9.842], [2.489, 6.228, -9.794], [7.544, 3.524, -9.776], [2.504, 3.324, -9.735], [5.1, 1.684, -9.724], [2.477, 1.722, -9.743], [5.044, 3.336, -9.706], [1.246, 6.314, -8.991], [6.293, 6.307, -8.985], [3.782, 6.306, -8.959], [6.307, 3.706, -8.929], [1.235, 3.694, -8.915], [3.775, 1.328, -8.928], [3.784, 3.666, -8.872], [1.306, 1.333, -8.834], [6.238, 1.333, -8.815], [6.288, 5.02, -8.079], [1.253, 5.013, -8.074], [3.773, 0.032, -8.073], [6.277, 0.028, -8.045], [3.782, 5.012, -8.036], [1.279, 0.027, -8.047], [1.225, 2.514, -7.923], [6.324, 2.522, -7.927], [3.772, 2.498, -7.914], [-0.004, 5.034, -7.167], [5.04, 5.025, -7.153], [2.512, 5.026, -7.158], [5.026, 7.551, -7.147], [-0.002, 0.019, -7.153], [2.524, -0.002, -7.144], [5.044, 2.521, -7.066], [2.506, 2.52, -7.062], [7.548, 2.524, -7.051], [7.552, 6.302, -6.269], [2.526, 6.289, -6.257], [5.023, 6.289, -6.256], [2.518, 1.248, -6.218], [0.001, 3.796, -6.218], [5.036, 1.251, -6.222], [5.034, 3.786, -6.216], [7.551, 1.25, -6.209], [2.517, 3.789, -6.216], [1.257, 6.294, -5.365], [6.291, 6.295, -5.364], [3.774, 6.29, -5.348], [6.295, 3.791, -5.335], [1.257, 3.793, -5.332], [3.779, 1.251, -5.335], [1.259, 1.249, -5.332], [3.776, 3.786, -5.33], [6.289, 1.248, -5.33], [6.294, 2.522, -4.451], [6.294, 5.043, -4.453], [1.26, 5.044, -4.452], [6.295, 7.547, -4.453], [3.776, 2.516, -4.448], [3.776, 7.553, -4.451], [1.259, 7.548, -4.454], [1.259, 2.521, -4.45], [3.776, 5.037, -4.448], [0.0, 0.0, -3.561], [0.0, 2.518, -3.561], [0.0, 5.036, -3.561], [2.518, 0.0, -3.561], [2.518, 2.518, -3.561], [2.518, 5.036, -3.561], [5.036, 0.0, -3.561], [5.036, 2.518, -3.561], [5.036, 5.036, -3.561], [0.0, 1.259, -2.67], [0.0, 3.777, -2.67], [0.0, 6.294, -2.67], [2.518, 1.259, -2.67], [2.518, 3.777, -2.67], [2.518, 6.294, -2.67], [5.036, 1.259, -2.67], [5.036, 3.777, -2.67], [5.036, 6.294, -2.67], [1.259, 6.294, -1.78], [1.259, 1.259, -1.78], [1.259, 3.777, -1.78], [3.777, 6.294, -1.78], [3.777, 1.259, -1.78], [3.777, 3.777, -1.78], [6.294, 6.294, -1.78], [6.294, 1.259, -1.78], [6.294, 3.777, -1.78], [1.259, 7.553, -0.89], [1.259, 2.518, -0.89], [1.259, 5.036, -0.89], [3.777, 7.553, -0.89], [3.777, 2.518, -0.89], [3.777, 5.036, -0.89], [6.294, 7.553, -0.89], [6.294, 2.518, -0.89], [6.294, 5.036, -0.89], [2.518, 5.036, 0.0], [2.518, 0.0, 0.0], [2.518, 2.518, 0.0], [5.036, 5.036, 0.0], [5.036, 0.0, 0.0], [5.036, 2.518, 0.0], [7.553, 5.036, 0.0], [7.553, 0.0, 0.0], [7.553, 2.518, 0.0], [2.518, 6.294, 0.89], [2.518, 1.259, 0.89], [2.518, 3.777, 0.89], [5.036, 6.294, 0.89], [5.036, 1.259, 0.89], [5.036, 3.777, 0.89], [7.553, 6.294, 0.89], [7.553, 1.259, 0.89], [7.553, 3.777, 0.89], [3.777, 3.777, 1.78], [3.777, 6.294, 1.78], [3.777, 1.259, 1.78], [6.294, 3.777, 1.78], [6.294, 6.294, 1.78], [6.294, 1.259, 1.78], [1.259, 3.777, 1.78], [1.259, 6.294, 1.78], [1.259, 1.259, 1.78], [3.777, 5.036, 2.67], [3.777, 7.553, 2.67], [3.777, 2.518, 2.67], [6.294, 5.036, 2.67], [6.294, 7.553, 2.67], [6.294, 2.518, 2.67], [1.259, 5.036, 2.67], [1.259, 7.553, 2.67], [1.259, 2.518, 2.67], [5.036, 2.518, 3.561], [5.036, 5.036, 3.561], [5.036, 0.0, 3.561], [7.553, 2.518, 3.561], [7.553, 5.036, 3.561], [7.553, 0.0, 3.561], [2.518, 2.518, 3.561], [2.518, 5.036, 3.561], [2.518, 0.0, 3.561], [5.022, 1.26, 4.442], [5.032, 6.293, 4.444], [7.549, 1.258, 4.443], [5.03, 3.776, 4.442], [0.008, 3.775, 4.442], [7.554, 6.295, 4.441], [2.519, 1.253, 4.465], [2.52, 6.3, 4.467], [2.518, 3.777, 4.474], [6.283, 1.27, 5.296], [6.292, 6.284, 5.301], [6.299, 3.781, 5.289], [1.248, 1.254, 5.353], [3.779, 1.262, 5.368], [1.252, 6.293, 5.359], [3.783, 6.307, 5.365], [3.788, 3.78, 5.368], [1.252, 3.778, 5.374], [6.295, 2.557, 6.166], [6.274, 0.002, 6.145], [6.293, 5.001, 6.169], [1.241, 0.003, 6.247], [3.795, 2.51, 6.271], [1.241, 2.493, 6.266], [1.246, 5.052, 6.274], [3.8, 5.059, 6.266], [3.809, 7.56, 6.293], [5.104, 2.47, 7.068], [5.101, 5.082, 7.075], [7.449, 0.009, 7.091], [7.486, 5.035, 7.117], [7.486, 2.514, 7.135], [5.103, -0.001, 7.155], [2.522, 2.491, 7.164], [2.53, 0.007, 7.179], [2.55, 5.043, 7.189], [7.117, 1.265, 7.933], [5.5, 6.254, 7.964], [7.098, 6.284, 7.95], [5.456, 1.316, 7.962], [7.471, 3.795, 8.013], [2.512, 3.748, 8.024], [2.443, 6.274, 8.011], [2.558, 1.288, 8.103], [1.216, 3.793, 8.76], [5.065, 3.788, 8.816], [1.161, 7.476, 9.066], [4.163, 0.8, 9.852], [2.417, 2.729, 10.121], [6.033, 6.45, 10.206], [3.115, 5.628, 10.3], [0.142, 4.513, 10.337], [6.891, 1.758, 10.338], [4.956, 3.671, 11.6], [1.163, 7.364, 11.686], [6.876, 5.477, 12.964], [3.152, 1.662, 12.779], [4.072, 6.389, 12.977], [0.327, 2.644, 12.964], [2.134, 4.477, 12.848], [5.938, 0.739, 12.895], [1.205, 7.408, 14.273], [4.957, 3.589, 14.201], [3.013, 5.432, 15.52], [6.813, 1.683, 15.518], [0.246, 4.486, 15.652], [4.012, 0.672, 15.498], [2.059, 2.644, 15.428], [5.802, 6.449, 15.567], [1.141, 7.35, 16.844], [4.948, 3.593, 16.803], [6.802, 5.566, 18.275], [2.979, 1.747, 18.135], [3.989, 6.484, 18.075], [0.215, 2.76, 18.08], [2.025, 4.544, 18.192], [5.765, 0.788, 18.117]]}}], "notes_on_the_results": {"notes": ["the search could add or remove atoms at the chemical potentials given, as if from a reservoir, and the interface energy includes what that gained; had the two crystals been their only source, with pure elements left over, the same cells would give 3.40 J/m², or less if those elements reacted in turn"]}, "run_times": ["structure search with the learned potential PET-MAD, 4 runs (109 to 230 atoms): 536 to 1,630 s each on 16 vCPUs (AMD EPYC).", "r²SCAN relaxation in our DFT code, 3 runs (109 to 230 atoms): 218 to 532 s each on 16 vCPUs (AMD EPYC, Intel Xeon).", "r²SCAN single point in our DFT code (164 atoms): 358 s on 16 vCPUs (AMD EPYC).", "r²SCAN single point in our DFT code, 2 runs (109 to 230 atoms): 50 to 171 s each on 16 vCPUs (AMD EPYC, Intel Xeon)."]}